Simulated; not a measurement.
{"formula": "K2Mn2O3", "space_group": "P2_1/c", "property": "Bader charges", "method": {"name": "r²SCAN+U (U = 1.7 eV on Mn), with Bader's analysis of the density", "program": "our DFT code", "known_error": "In our tests on over 100 crystals, our DFT code's and VASP's mean charges of an element differed by 0.01 e in the median, and by about 0.3 e at most, in perchlorates, where our DFT code's match a calculation with all the electrons."}, "notes": ["A Bader charge is not an oxidation state: in a salt it's usually smaller, and in an alloy it also counts how the atoms share the space.", "Our own script averages the atoms' charges, and gives any maximum of the density on a bond between two like atoms of a non-metal or metalloid to those atoms.", "The remaining notes are on the crystal's structure and ground state.", "A non-collinear magnetic order, of which none was calculated, may be lower.", "In our tests on oxides of divalent Mn or Ni, the gap in r²SCAN with a U was mostly too narrow, by up to 1.8 eV.", "r²SCAN+U can choose the wrong magnetic order, or give one to a crystal that really has none."], "caution": "The crystal's structure or ground state is in some doubt; see the notes after the results.", "structure": {"cell": {"a": 5.944, "b": 6.486, "c": 6.3, "beta": 113.27}, "sites": [["K", "4e", 0.1871, 0.138, 0.4311], ["Mn", "4e", 0.3324, 0.615, 0.5664], ["O", "2a", 0, 0, 0], ["O", "4e", 0.4181, 0.6309, 0.2786]], "relaxed_in": "r²SCAN+U (U = 1.7 eV on Mn)", "starting_structure": "a calculated one from the Materials Project"}, "values": {"mean_charges_e": {"K": 0.79, "Mn": 1.37, "O": -1.44}, "mean_basin_volumes_Å3": {"K": 18.6, "Mn": 12.6, "O": 16.4}}, "ground_state": {"method": "r²SCAN+U", "program": "our DFT code", "energy_above_hull_meV_per_atom": 0, "magnetic_order": "antiferromagnetic"}, "notes_on_the_results": {"notes": ["The remaining notes are on the crystal's structure and ground state.", "Learned potentials relaxed some other structures of this formula and put them higher, and DFT didn't calculate them, so one may still be lower."]}, "run_times": {"this_property": ["Our DFT code, r²SCAN+U single point with Bader charges (14 atoms, 180 k-points, spin-polarised): 44 s on 16 vCPUs (AMD EPYC)."]}}